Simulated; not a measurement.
{"formula": "SrCu2ZnAl", "space_group": "Imm2", "property": "electric field gradients and quadrupole couplings", "method": {"name": "r²SCAN", "program": "dft", "known_error": "In our tests on 74 crystals, 83 quadrupole couplings of various elements lay typically 10% from the measured ones, and within 25% four times in five, though small ones can be far off."}, "notes": ["The gradients are for atoms at rest. Vzz is the tensor's principal value of largest size. A coupling is the size of eQVzz/h, for the isotope's tabulated quadrupole moment Q (Stone, IAEA, INDC(NDS)-0833, 2021). A site's number counts its element's sites in the structure's order."], "caution": "Some of these results are doubtful; see the notes after them.", "structure": {"cell": {"a": 4.1, "b": 4.282, "c": 10.781}, "sites": [["Sr", "2a", 0, 0, 0], ["Cu", "2a", 0, 0, 0.3809], ["Cu", "2b", 0, 0.5, 0.2565], ["Zn", "2a", 0, 0, 0.6215], ["Al", "2b", 0, 0.5, 0.7556]], "relaxed_in": "r²SCAN", "starting_structure": "a calculated one from the Alexandria database"}, "values": {"sites": {"Sr": {"Vzz_1e21_V_per_m2": -1.15, "asymmetry": 0.09, "isotope": "87Sr", "quadrupole_coupling_size_MHz": 8.46, "highest_NQR_line_MHz": 1.41}, "Cu1": {"Vzz_1e21_V_per_m2": -1.35, "asymmetry": 0.07, "Vzz_axis": "along c (towards a neighbouring Zn)", "isotope": "63Cu", "quadrupole_coupling_size_MHz": 7.17, "highest_NQR_line_MHz": 3.59}, "Cu2": {"Vzz_1e21_V_per_m2": 2.84, "asymmetry": 0.97, "isotope": "63Cu", "quadrupole_coupling_size_MHz": 15.1, "highest_NQR_line_MHz": 8.66}, "Zn": {"Vzz_1e21_V_per_m2": 3.69, "asymmetry": 0.1, "isotope": "67Zn", "quadrupole_coupling_size_MHz": 10.9, "highest_NQR_line_MHz": 3.26}, "Al": {"Vzz_1e21_V_per_m2": -1.18, "asymmetry": 0.22, "isotope": "27Al", "quadrupole_coupling_size_MHz": 4.19, "highest_NQR_line_MHz": 1.24}}}, "ground_state": {"method": "r²SCAN", "program": "dft", "energy_above_hull_meV_per_atom": 116, "magnetic_order": "none"}, "notes_on_the_results": {"notes": ["By Löwdin's projections, Cu1's d orbitals hold 9.76 electrons, and dxy + dx²−y² − (dxz + dyz)/2 − dz² is −0.01, with z along the axis of Vzz; Cu2's d orbitals hold 9.78 electrons, and dxy + dx²−y² − (dxz + dyz)/2 − dz² is −0.02, with z along the axis of Vzz. These counts move charge from anions to cations, so they compare only between sites with like neighbours, and to about 0.03 electron. A positive imbalance makes Vzz more positive, but uneven p orbitals, which aren't counted, often outweigh it.", "At Sr, Zn and Al, a coarser mesh of k-points may change the gradient by up to a quarter, or by 0.04 × 10²¹ V/m² where it is small.", "Where the asymmetry is near 1, Vzz's sign and axis say little."]}, "run_times": {"this_property": ["r²SCAN single point with electric field gradients (5 atoms, 4,000 k-points): 22 s on 16 vCPUs (AMD EPYC).", "r²SCAN single point with electric field gradients (5 atoms, 1,944 k-points): 36 s on 4 vCPUs (AMD EPYC).", "r²SCAN single point (5 atoms, 960 k-points): 26 s on 4 vCPUs (AMD EPYC).", "Together these used 10 vCPU-minutes."]}}